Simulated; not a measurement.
{"formula": "RbCoMoCl6", "space_group": "C2", "property": "magnetic ground state among collinear orders", "method": {"name": "r²SCAN+U+rVV10 (U = 2.3 eV on Co and 2.7 eV on Mo)", "program": "dft", "known_error": "On oxides and halides with a U in our tests, it told rightly whether a magnet has a net moment or is an antiferromagnet in 158 of 184, missed measured ordered moments by 0.3 μB on average, and gave an order to 10 of 11 that really have none. Its competing phases and elements may have used any of our builds. Put on one zero, their energies agreed within 0.13 meV per atom in nine of ten, but about one magnetic run in fifty ended in another state."}, "notes": ["The moments are spins alone, and a site's is that within a sphere whose radius is about 0.4 of its atom's shortest bond. That holds only a third to three quarters of a 4d or 5d ion's spin.", "The crystal's structure is within 0.1 Å of space group P312.", "With a U, an order of the d orbitals can distort a crystal far more than it really does."], "caution": "Some of these results are doubtful; see the notes after them.", "structure": {"cell": {"a": 6.314, "b": 11.01, "c": 7.334, "beta": 90.04}, "sites": [["Rb", "2a", 0, 0, 0], ["Co", "2b", 0, 0.667, 0.5], ["Mo", "2b", 0, 0.3339, 0.5], ["Cl", "4c", 0.1334, 0.5015, 0.6922], ["Cl", "4c", 0.1778, 0.819, 0.6897], ["Cl", "4c", 0.1817, 0.1809, 0.691]], "relaxed_in": "r²SCAN+U+rVV10 (U = 2.3 eV on Co and 2.7 eV on Mo)", "starting_structure": "a calculated one from the Alexandria database"}, "values": {"magnetic_order": "ferrimagnetic", "kind_of_order_is_decided_in_this_method": true, "net_moment_μB_per_formula_unit": 0.0, "site_moments_μB": {"Co": 2.67, "Mo": -2.15}, "list_of_orders": [{"order": "spins opposed in all of the Co–Mo pairs at 3.66 Å, none of the Co–Co pairs at 6.32 Å and all at 7.34 Å", "energy_meV_per_magnetic_atom": -7.8}, {"order": "the ground state's order (spins opposed in all of the Co–Mo pairs at 3.66 Å, none of the Co–Co pairs at 6.32 Å and none at 7.34 Å)", "energy_meV_per_magnetic_atom": -7.8}, {"order": "spins opposed in 2/3 of the Co–Mo pairs at 3.66 Å, none of the Co–Co pairs at 6.32 Å and none at 7.34 Å", "energy_meV_per_magnetic_atom": -6.0}, {"order": "parallel spins", "energy_meV_per_magnetic_atom": 0}]}, "ground_state": {"method": "r²SCAN+U+rVV10", "program": "dft", "energy_above_hull_meV_per_atom": 24}, "notes_on_the_results": {"notes": ["By their coarse meshes of k-points, the list's energies can be several meV off.", "The crystal's relaxation began in space group P312 with 9 atoms in the primitive cell, and didn't keep that symmetry.", "Spins are opposed in all of the Co–Mo pairs at 3.65 Å and in all at 3.67 Å.", "This is the lowest state found from 13 collinear starts. The list's distances and energies, per Co or Mo atom, are from rougher runs with fewer k-points, on the structure relaxed from parallel spins. With the two compared states relaxed and with the full k-points, this state lies 8.0 meV per Co or Mo atom below parallel spins. The list leaves out further states, from −6.0 up.", "The electrons with a U may settle in several states, and this is the lowest that a search found in this cell. The orbitals with a U have less symmetry than the starting structure, and the atoms were free to follow. A run that starts from free atoms' orbitals, with high parallel spins, ends instead in a metal. That lies 105 meV per atom above the lowest state that a search of the orbitals finds, with both on a starting guess that a learned potential had relaxed and DFT hadn't.", "The gap in r²SCAN+U+rVV10 may be too narrow, but a U on Mo or W can also open a gap in a crystal that is really a metal."]}}